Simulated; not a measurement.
{"formula": "W3Se4S2", "space_group": "P-6m2", "property": "infrared spectrum", "method": {"name": "r²SCAN+rVV10, from the harmonic vibrations at Γ and the Born charges, with the response to a field in r²SCAN", "program": "dft", "known_error": "In our tests of r²SCAN on 200 measured infrared and Raman lines of 41 crystals, half of the frequencies were within 1.6% and nine in ten within 7%, soft ones worst, but no intensity was compared with a measurement."}, "notes": ["By symmetry, the optical modes are 4A1′ + 4E″, seen in Raman spectra alone; 4A2″, seen in infrared spectra alone; and 4E′, seen in both Raman and infrared spectra.", "Only a few kinds of bond are examined in naming a mode's motion, so it may also stretch others.", "The lines are at their harmonic, transverse frequencies. Stability away from Γ wasn't calculated. Intensities are areas, averaged over directions and for a mole of the formula as it's written. A relative one has the largest as 100, and is null where symmetry forbids the line. Brackets give the direction of the field that is absorbed. Only the main shares of the kinetic energy are given.", "The values leave out spin–orbit coupling.", "The remaining notes are on the crystal's structure and ground state.", "With spin–orbit coupling a gap in r²SCAN+rVV10 is usually too narrow, so it needn't be nearer the real one than the gap without."], "caution": "Some of these results are doubtful; see the notes after them.", "values": {"infrared_active_lines": 8, "strongest_line_cm-1": 251, "its_intensity_km_per_mol": 56.1, "total_intensity_km_per_mol": 68.8, "highest_polar_longitudinal_frequency_cm-1": 426, "lines": [{"frequency_cm-1": 4, "symmetry": "E″", "relative_intensity": null, "raman_active": true, "kinetic_energy": "W 54%, Se 46%"}, {"frequency_cm-1": 21, "symmetry": "E′ (⊥ c)", "relative_intensity": 0, "raman_active": true, "kinetic_energy": "W 69%, S 19%"}, {"frequency_cm-1": 29, "symmetry": "A1′", "relative_intensity": null, "raman_active": true, "kinetic_energy": "W 54%, Se 46%"}, {"frequency_cm-1": 36, "symmetry": "A2″ (∥ c)", "relative_intensity": 0, "raman_active": false, "kinetic_energy": "W 70%, S 18%"}, {"frequency_cm-1": 176, "symmetry": "E″", "relative_intensity": null, "raman_active": true, "kinetic_energy": "Se 100%"}, {"frequency_cm-1": 177, "symmetry": "E′ (⊥ c)", "relative_intensity": 0, "raman_active": true, "kinetic_energy": "Se 100%"}, {"frequency_cm-1": 251, "symmetry": "E″", "relative_intensity": null, "raman_active": true, "kinetic_energy": "Se 54%, W 46%", "motion": "stretches W–Se"}, {"frequency_cm-1": 251, "symmetry": "E′ (⊥ c)", "relative_intensity": 100, "raman_active": true, "kinetic_energy": "Se 54%, W 46%", "motion": "stretches W–Se"}, {"frequency_cm-1": 253, "symmetry": "A2″ (∥ c)", "relative_intensity": 0, "raman_active": false, "kinetic_energy": "Se 100%", "motion": "stretches W–Se"}, {"frequency_cm-1": 254, "symmetry": "A1′", "relative_intensity": null, "raman_active": true, "kinetic_energy": "Se 100%", "motion": "stretches W–Se"}, {"frequency_cm-1": 288, "symmetry": "E″", "relative_intensity": null, "raman_active": true, "kinetic_energy": "S 100%", "motion": "stretches W–S"}, {"frequency_cm-1": 313, "symmetry": "A2″ (∥ c)", "relative_intensity": 8, "raman_active": false, "kinetic_energy": "Se 54%, W 46%", "motion": "stretches W–Se"}, {"frequency_cm-1": 314, "symmetry": "A1′", "relative_intensity": null, "raman_active": true, "kinetic_energy": "Se 54%, W 46%", "motion": "stretches W–Se"}, {"frequency_cm-1": 342, "symmetry": "E′ (⊥ c)", "relative_intensity": 9, "raman_active": true, "kinetic_energy": "S 74%, W 26%", "motion": "stretches W–S"}, {"frequency_cm-1": 419, "symmetry": "A1′", "relative_intensity": null, "raman_active": true, "kinetic_energy": "S 100%", "motion": "stretches W–S"}, {"frequency_cm-1": 425, "symmetry": "A2″ (∥ c)", "relative_intensity": 6, "raman_active": false, "kinetic_energy": "S 75%, W 25%", "motion": "stretches W–S"}]}, "structure": {"cell": {"a": 3.253, "c": 20.001}, "sites": [["W", "1a", 0, 0, 0], ["W", "2h", "1/3", "2/3", 0.3197], ["Se", "2g", 0, 0, 0.2356], ["Se", "2g", 0, 0, 0.4038], ["S", "2h", "1/3", "2/3", 0.0768]], "relaxed_in": "r²SCAN+rVV10", "starting_structure": "a calculated one from the Alexandria database"}, "ground_state": {"method": "r²SCAN+rVV10", "program": "dft", "energy_above_hull_meV_per_atom": 21, "magnetic_order": "none"}, "notes_on_the_results": {"notes": ["The Born charges, as means over directions and each element's atoms, are −0.71 for W, 0.44 for Se and 0.19 for S. A line's dipole needn't follow from the mean Born charges, since their principal values run from −1.11 to −0.34 for W.", "The lowest vibration at Γ, at 4 cm⁻¹, is too near zero to tell whether the crystal would distort.", "In this method a strain lowers the structure's energy, so it is mechanically unstable, and these values are for it undistorted.", "The remaining notes are on the crystal's structure and ground state.", "At its size, the gap in r²SCAN+rVV10 is typically 20 to 40% too narrow, by our tests, and can be under half the real one."]}, "run_times": {"this_property": ["r²SCAN+rVV10 finite-difference Γ-point phonons with their ground state (9 atoms, 200 k-points): 58 s on 16 vCPUs (AMD EPYC).", "r²SCAN DFPT permittivity and Born charges with their ground state (9 atoms, 200 k-points, further k-points of its own for the field's response): 26 s on 16 vCPUs (AMD EPYC).", "Together these used 22 vCPU-minutes."]}}